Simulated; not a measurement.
{"formula": "LaYTe3", "space_group": "Cmcm", "property": "effective masses", "method": {"name": "r²SCAN+rVV10 without spin–orbit coupling or phonons, as the bare bands' conductivity masses, averaged over each edge's carriers at 300 K", "program": "The DFT code and BoltzTraP2 26.3.1", "known_error": "In our tests against HSE06 with spin–orbit coupling, r²SCAN's mean masses were 8% off for the electrons of 12 semiconductors and 13% off for the holes of nine, which were mostly too light."}, "notes": ["A carrier's mass is the harmonic mean over directions.", "The distance to the next band is the least at one k-point, among the states within 0.1 eV of the edge.", "Spin–orbit coupling on its heavy atoms can change the masses markedly.", "Coordinates of k are in the reciprocal axes of the conventional cell.", "The remaining notes are on the crystal's structure and ground state.", "With spin–orbit coupling a gap in r²SCAN+rVV10 is usually too narrow, so it needn't be nearer the real one than the gap without."], "caution": "The crystal's structure or ground state is in some doubt; see the notes after the results.", "structure": {"cell": {"a": 4.362, "b": 14.216, "c": 10.85}, "sites": [["La", "4c", 0, 0.25, 0.25], ["Y", "4a", 0, 0, 0], ["Te", "4c", 0, 0.9134, 0.25], ["Te", "8f", 0, 0.3549, 0.562]], "relaxed_in": "r²SCAN+rVV10", "starting_structure": "a calculated one from the Alexandria database"}, "values": {"electron_mass_mₑ": 0.56, "electron_masses_by_direction_mₑ": {"along a": 0.37, "along c": 0.69, "along b": 0.86}, "electron_density_of_states_mass_mₑ": 0.62, "effective_density_of_conduction_states_at_300_K_per_cm3": 1.2e+19, "conduction_bottom_at": "zone-boundary point k = (0, 1, 0)", "distance_to_the_next_conduction_band_eV": 0.46, "hole_mass_mₑ": 0.46, "hole_masses_by_direction_mₑ": {"along c": 0.24, "along b": 0.78, "along a": 0.93}, "hole_density_of_states_mass_mₑ": 0.53, "effective_density_of_valence_states_at_300_K_per_cm3": 9.8e+18, "valence_top_at": "Γ", "distance_to_the_next_valence_band_eV": 0.26}, "ground_state": {"method": "r²SCAN+rVV10", "program": "dft", "energy_above_hull_meV_per_atom": 5, "magnetic_order": "none"}, "notes_on_the_results": {"notes": ["The remaining notes are on the crystal's structure and ground state.", "In r²SCAN+rVV10, a gap as narrow as this crystal's is often half the real one, or less."]}, "run_times": {"this_property": ["r²SCAN+rVV10 single point with band energies, 6 runs (10 atoms, 80 k-points): from 13 s (bands at 42 k-points) to 20 s (bands at 217 k-points) on 16 vCPUs (AMD EPYC), summing to 98 s.", "BoltzTraP2, band interpolation and Boltzmann transport (10 atoms, 5 bands, 455 irreducible k-points): 9 s on 4 vCPUs (AMD EPYC).", "Together these used 27 vCPU-minutes."]}}